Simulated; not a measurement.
{"formula": "CrN2", "space_group": "P6_3/mmc", "property": "elastic stiffness", "method": {"name": "r²SCAN, from the stresses under strains of about 1% with the atoms relaxed, at 0 K", "program": "dft", "known_error": "In our tests of r²SCAN on semiconductors and insulators without moments, the bulk modulus was typically 6% from the measured one (167 crystals), and the shear modulus 4%, mostly too high (57)."}, "notes": ["The constants are the independent ones, in Voigt's notation, with x along a and y in the plane of a and b.", "The first three moduli are a polycrystal's, as Hill's means of Reuss's and Voigt's bounds, and they give the sound speeds and the Debye temperature. The hydrostatic bulk modulus is a single crystal's, in the limit of zero pressure. The minimum conductivity is Cahill's estimate of what vibrations alone would carry in the same solid fully disordered, at high temperature, and isn't the crystal's.", "An elastically stable crystal can still have unstable vibrations."], "values": {"bulk_modulus_GPa": 345, "shear_modulus_GPa": 250, "young_modulus_GPa": 604, "poisson_ratio": 0.21, "elastically_stable": true, "elastic_constants_GPa": {"C11": 550, "C12": 174, "C13": 150, "C33": 1225, "C44": 254}, "density_g_per_cm3": 5.69, "hydrostatic_bulk_modulus_GPa": 327, "bulk_modulus_bounds_GPa": [327, 364], "shear_modulus_bounds_GPa": [237, 263], "universal_anisotropy_index": 0.65, "bulk_over_shear_modulus": 1.38, "young_moduli_along_x_y_z_GPa": [486, 486, 1163], "linear_compressibilities_along_x_y_z_per_TPa": [1.28, 1.28, 0.5], "longitudinal_sound_speed_km_per_s": 10.9, "transverse_sound_speed_km_per_s": 6.63, "mean_sound_speed_km_per_s": 7.32, "debye_temperature_K": 1100, "minimum_lattice_thermal_conductivity_W_per_m_K": 3.4}, "measured": ["Measured: bulk modulus 286 GPa (in situ high-pressure X-ray diffraction)."], "structure": {"cell": {"a": 2.714, "c": 7.32}, "sites": [["Cr", "2c", "1/3", "2/3", 0.25], ["N", "4e", 0, 0, 0.0912]], "relaxed_in": "r²SCAN", "starting_structure": "a calculated one from the Open Quantum Materials Database"}, "ground_state": {"method": "r²SCAN", "program": "dft", "energy_above_hull_meV_per_atom": 235, "magnetic_order": "none"}, "notes_on_the_results": {"notes": ["The remaining notes are on the crystal's structure and ground state.", "At its size, the gap in r²SCAN is typically 20 to 40% too narrow, by our tests, and can be under half the real one."]}, "run_times": {"this_property": ["r²SCAN relaxation in a fixed cell for the elastic constants, 4 runs (6 atoms, 1,350 k-points): from 6 s (3 steps) to 29 s (4 steps) on 4 vCPUs (Intel Xeon), summing to 64 s."]}}